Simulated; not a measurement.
{"formula": "Ca3GeN3", "space_group": "R-3", "property": "Seebeck coefficient against doping and temperature", "of": {"carriers": "electrons"}, "method": {"name": "Boltzmann equation at a constant relaxation time, on r²SCAN's bands with spin–orbit coupling", "program": "The DFT code and BoltzTraP2 26.3.1", "known_error": "In our tests on 18 doped crystals with gaps under 1 eV in r²SCAN, it missed 76 measured coefficients by 24 μV/K in the median, and nine in ten by under 100."}, "notes": ["BoltzTraP2 interpolated the bands from 211 k-points that symmetry leaves distinct, and misses further points near the edges by about 1 meV.", "Each mass is that of one parabolic band with as many electrons and the same conductivity or Seebeck coefficient. Those are of the electrons alone, and count the undoped crystal's own among them.", "The values without an axis are for grains of all orientations side by side.", "While one sign of carrier conducts, the coefficient depends on how the relaxation time changes with energy, and not on its length. The second set of values has scattering in proportion to the density of states, which in doped crystals missed measurements by more, nearly always falling short, and sometimes had the wrong sign.", "The highest power factor is sought among the dopings of 10¹⁷ to 10²¹ per cm³ that give the coefficient the carriers' own sign, and leave the Fermi level within 0.5 eV of the gap.", "Doping only moves the Fermi level in the static crystal's bands, which is crude at 10²¹ per cm³. Phonon drag and polarons are left out, and whether the crystal can be so doped or so heated isn't calculated."], "caution": "Some of these results are doubtful; see the notes after them.", "values": {"net_doping_per_cm3": [1e+18, 1e+19, 1e+20, 1e+21], "seebeck_coefficient_microvolt_per_K": {"300 K": [-481, -285, -112, -24], "600 K": [-561, -370, -181, -46], "900 K": [-270, -397, -225, -67]}, "seebeck_coefficient_with_scattering_by_density_of_states_microvolt_per_K": {"300 K": [-434, -242, -82, -2], "600 K": [-520, -324, -140, -6], "900 K": [-443, -365, -178, -14]}, "seebeck_coefficient_by_axis_microvolt_per_K": {"a": {"300 K": [-478, -282, -109, -21], "600 K": [-559, -364, -176, -40], "900 K": [-389, -400, -218, -57]}, "c": {"300 K": [-492, -297, -123, -30], "600 K": [-568, -386, -197, -60], "900 K": [-35, -389, -245, -86]}}, "conductivity_over_relaxation_time_1e18_per_ohm_m_s": {"300 K": [0.032, 0.32, 3.2, 25], "600 K": [0.032, 0.31, 3.1, 24], "900 K": [0.092, 0.31, 2.9, 22]}, "conductivity_over_relaxation_time_by_axis_1e18_per_ohm_m_s": {"a": {"300 K": [0.039, 0.38, 3.7, 26], "600 K": [0.037, 0.36, 3.5, 25], "900 K": [0.092, 0.35, 3.2, 23]}, "c": {"300 K": [0.02, 0.2, 2.2, 24], "600 K": [0.022, 0.22, 2.3, 23], "900 K": [0.093, 0.24, 2.3, 22]}}, "undoped_seebeck_coefficient_microvolt_per_K": {"600 K": -198, "900 K": -164}, "undoped_seebeck_coefficient_with_scattering_by_density_of_states_microvolt_per_K": {"600 K": -624, "900 K": -435}, "undoped_seebeck_coefficient_by_axis_microvolt_per_K": {"a": {"600 K": -469, "900 K": -329}, "c": {"600 K": 242, "900 K": 109}}, "undoped_conductivity_over_relaxation_time_1e18_per_ohm_m_s": {"600 K": 0.0037, "900 K": 0.081}, "undoped_conductivity_over_relaxation_time_by_axis_1e18_per_ohm_m_s": {"a": {"600 K": 0.0035, "900 K": 0.076}, "c": {"600 K": 0.0043, "900 K": 0.092}}, "undoped_carriers_of_each_sign_per_cm3": {"600 K": 7.8e+16, "900 K": 1.9e+18}, "fermi_level_above_the_conduction_band_bottom_eV": {"300 K": [-0.08, -0.02, 0.08, 0.38], "600 K": [-0.21, -0.09, 0.05, 0.36], "900 K": [-0.3, -0.19, 0.01, 0.34]}, "conductivity_mass_in_electron_masses": {"300 K": [0.87, 0.87, 0.88, 1.1], "600 K": [0.9, 0.9, 0.91, 1.2], "900 K": [0.95, 0.95, 0.97, 1.3]}, "seebeck_mass_in_electron_masses": {"300 K": [0.9, 0.9, 0.89, 0.79], "600 K": [0.88, 0.88, 0.87, 0.78], "900 K": [0.86, 0.86, 0.86, 0.76]}, "highest_power_factor_over_relaxation_time_1e10_W_per_m_K2_s": {"300 K": 4.1, "600 K": 10, "900 K": 17}, "doping_at_that_power_factor_per_cm3": {"300 K": 7e+19, "600 K": 2e+20, "900 K": 2e+20}, "seebeck_coefficient_at_that_power_factor_microvolt_per_K": {"300 K": -139, "600 K": -144, "900 K": -157}, "gap_of_these_bands_eV": 0.79}, "structure": {"cell": {"a": 9.176, "c": 9.289}, "sites": [["Ca", "18f", 0.047, 0.2783, 0.1755], ["Ge", "6c", 0, 0, 0.3695], ["N", "18f", 0.0426, 0.2143, 0.6951]], "relaxed_in": "r²SCAN", "starting_structure": "a calculated one from the Open Quantum Materials Database"}, "ground_state": {"method": "r²SCAN", "program": "dft", "energy_above_hull_meV_per_atom": 0, "magnetic_order": "none"}, "notes_on_the_results": {"notes": ["The undoped crystal's own electrons and holes change the coefficient by 10 μV/K or more up to 10¹⁹ per cm³ at 900 K, and the second set's often at heavier doping and lower temperature too. Those values hang on the gap, and on giving electrons and holes the same relaxation time. r²SCAN usually makes a gap too narrow. HSE06 gives these bands a gap of 1.26 eV.", "The bands have a gap of 0.79 eV, against a gap of 0.79 eV without spin–orbit coupling.", "Within 0.3 eV of their bottom, the conduction bands have minima at Γ (one valley).", "The undoped values hang on the gap, and the coefficient above all on the assumption that electrons and holes have the same relaxation time. At 600 K they hold only for a perfect crystal, since a real one's defects can outnumber so few carriers. At 300 K the gap is too wide for the sums to give them.", "The remaining notes are on the crystal's structure and ground state.", "At its size, the gap in r²SCAN is typically 20 to 40% too narrow, by our tests, and can be under half the real one."]}, "run_times": {"this_property": ["r²SCAN+SOC single point with band energies, 3 runs (14 atoms, 100 k-points): from 20 s (bands at 32 k-points) to 42 s (bands at 146 k-points) on 16 vCPUs (AMD EPYC), summing to 85 s.", "BoltzTraP2, band interpolation and Boltzmann transport (14 atoms, 4 bands, 211 irreducible k-points): 3 s on 4 vCPUs (Intel Xeon).", "BoltzTraP2, band interpolation and search for valleys (14 atoms, 4 bands, 211 irreducible k-points): 2 s on 4 vCPUs (Intel Xeon).", "Together these used 23 vCPU-minutes."]}}